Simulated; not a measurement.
{"formula": "CeCdV2O8", "space_group": "I-4m2", "property": "relaxed structure and formation energy", "method": {"name": "r²SCAN", "program": "dft", "known_error": "On oxides and halides in our tests, it missed measured formation enthalpies by 0.07 eV per atom and volumes by 1% on average. Its competing phases and elements may have used any of our builds. Put on one zero, their energies agreed within 0.13 meV per atom in nine of ten, but about one magnetic run in fifty ended in another state."}, "notes": ["A learned potential took the relaxation's first steps, and DFT finished it. No distortion of lower symmetry was looked for, except any that an order of spins or orbitals brings, so the crystal may be unstable against one.", "The hull is built from a list of measured and predicted phases of these elements, in the same method. Most of those were relaxed by a learned potential and then loosely by DFT, which in a few left the potential's cell as it was.", "In our tests the cohesive energies of 22 transition metals missed by 0.4 eV per atom on average, and a compound carries its elements' errors in proportion.", "A label such as V1 counts that element's sites, in the structure's order.", "The formation energy is relative to fcc Ce, hcp Cd, bcc V and O₂ molecules.", "Our list of phases has no other structure of this formula, so none was compared.", "The gap in r²SCAN is typically 20 to 30% too narrow, by our tests."], "values": {"formation_energy_eV_per_atom": -2.668, "energy_above_hull_meV_per_atom": 0, "cohesive_energy_eV_per_atom": 5.76, "band_gap_eV": 1.97, "gap_is_direct": false, "least_direct_gap_eV": 1.99, "density_g_per_cm3": 4.95, "volume_Å3_per_atom": 13.5, "magnetic_order": "none", "dimensions_of_bonding": 3, "is_polar": false, "nearest_neighbours_Å": {"V–O": 1.71, "Ce–O": 2.28, "Cd–O": 2.31}, "neighbours": {"Ce": "8 O (4 at 2.28 and 4 at 2.45 Å) [distorted CeO₈ triangular dodecahedron]", "Cd": "8 O (4 at 2.31 and 4 at 2.54 Å)", "V1": "4 O at 1.71 Å [VO₄ tetrahedron, angles 99 to 115°]", "V2": "4 O at 1.71 Å [VO₄ tetrahedron, angles 105 to 112°]", "O1": "1 V at 1.71 Å, 1 Cd at 2.31 Å and 1 Ce at 2.45 Å", "O2": "1 V at 1.71 Å, 1 Ce at 2.28 Å and 1 Cd at 2.54 Å"}, "shortest_distances_of_other_pairs_Å": {"Ce–V": 3.19, "Cd–V": 3.19, "Ce–Cd": 3.9, "V–V": 3.9}, "lowest_mixture_of_other_formulas": [{"formula": "CdV2O6", "space_group": "C2/m", "share_of_atoms": 0.75, "formation_energy_eV_per_atom": -2.302, "structure_is_from": "the Materials Project"}, {"formula": "CeO2", "space_group": "Fm-3m", "share_of_atoms": 0.25, "formation_energy_eV_per_atom": -3.718, "structure_is_from": "the Materials Project"}], "energy_above_that_mixture_meV_per_atom": -12}, "structure": {"cell": {"a": 7.124, "c": 6.382}, "sites": [["Ce", "2a", 0, 0, 0], ["Cd", "2c", 0, 0.5, 0.25], ["V", "2b", 0, 0, 0.5], ["V", "2d", 0, 0.5, 0.75], ["O", "8i", 0.1823, 0, 0.6748], ["O", "8i", 0.3103, 0, 0.0869]], "relaxed_in": "r²SCAN", "before_relaxation": {"source": "a calculated one, made by putting other elements into a structure from the Materials Project or the Crystallography Open Database and relaxing it with the learned potential PET-OMat", "space_group": "I-4m2", "cell": {"a": 7.22, "c": 6.473}, "sites": [["Ce", "2a", 0, 0, 0], ["Cd", "2c", 0, 0.5, 0.25], ["V", "2b", 0, 0, 0.5], ["V", "2d", 0, 0.5, 0.75], ["O", "8i", 0.1824, 0, 0.677], ["O", "8i", 0.3082, 0, 0.0872]]}}, "notes_on_the_results": {"notes": ["Through its 8 O, Ce shares edges with 4 Cd and 2 V, and corners with 4 V. Through its 8 O, Cd shares edges with 4 Ce and 2 V, and corners with 4 V. Through its 4 O, V1 shares edges with 2 Ce, and corners with 4 Cd. Through its 4 O, V2 shares edges with 2 Cd, and corners with 4 Ce.", "The relaxed crystal is itself among the listed phases, one built by analogy with a form of CaCeV₂O₈.", "No moments survive from a start with parallel spins.", "The band gap is indirect, from Γ to the zone-boundary point k = (0.5, 0.5, 0.5). The least direct gap lies at a point near k = (0, 0, 0.23). Here k is in the reciprocal axes of the conventional cell."]}, "run_times": {"relaxation_and_ground_state": ["r²SCAN single point, 2 runs (12 atoms): 13 s (4×4×4 k-mesh, spin-polarised) and 16 s (256 k-points) on 4 vCPUs (AMD EPYC).", "r²SCAN relaxation (12 atoms, 4×4×4 k-mesh, 5 steps): 13 s on 4 vCPUs (AMD EPYC).", "r²SCAN single point with band energies, 2 runs (12 atoms, 4×4×4 k-mesh): 14 s (bands at 41 k-points) and 16 s (bands at 60 k-points) on 4 vCPUs (AMD EPYC).", "Together these used 4.8 vCPU-minutes."]}}